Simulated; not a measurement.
{"film": "amorphous In–Ga–Zn oxide (In:Ga:Zn = 5:1:3)", "defect": "an oxygen vacancy", "method": "Plane-wave PAW DFT in VASP 6.6.1, with the potentials In_d, Ga_d_GW, Zn, O and H, at 450 eV, in a periodic amorphous cell of about 72 metal atoms, made self-consistent at the one k-point (¼, ¼, ¼). Each run begins with a rough one in PBEsol, which in a charged cell gives a BRMIX warning, as it starts from neutral atoms. Every run is a single point at a structure that r²SCAN relaxed in our DFT code, in a cell that a learned potential had quenched. A defect's structure is a minimum from a search about one site. It needn't be the lowest there, nor its charge the stable one. The cell has one defect for about 100 O, and a uniform background cancels any charge. Its O are matched to the perfect film's by the least movement, which also names any vacant site, and a distance from the defect is from the nearest of that site and its H. r²SCAN and LAK are meta-GGAs, and HSE06 is a screened hybrid. A hyperfine coupling, as ESR or ENDOR sees it, is between the cell's one unpaired electron and a nucleus, with the atoms at rest, scalar relativity and no spin–orbit coupling. It has an isotropic (Fermi contact) part and a dipolar one, and its principal values include both. The core's polarisation is included for O, and left out for the metals. The nuclear g-factors are 5.586 for ¹H, −0.758 for ¹⁷O, 1.231 for ¹¹⁵In, 1.344 for ⁶⁹Ga and 0.350 for ⁶⁷Zn, from PySCF's table. An atom's spin is that within its own sphere, so the atoms' spins add up to less than one, and H's small sphere holds only about 37% of a neutral H atom's. The spread is the share of the atoms over which the spin lies, by the participation ratio of their spins' sizes. The pattern's standard deviation is that in field of all the ESR lines together, resolved splittings included, from the couplings of all the cell's In, Ga and H, taken as those isotopes, over all directions, at a g of 2 and in a much greater field. It isn't one line's width, and where one nucleus gives most of it, ESR may see separate lines. In, Ga and Zn count as bonded to O within 2.65, 2.35 and 2.5 Å, and to H within 2.45, 2.2 and 2.25, and H to O within 1.3.", "film's_making": "The film is modelled by 6 cubic, periodic and stoichiometric cells of 168 atoms, with no surface and no hydrogen of their own. A learned potential cooled each from a melt, at 10 K/ps from 1,900 to 700 K, at no pressure. 2 more of this film's cells were dropped for beginning to crystallise. r²SCAN relaxed the cells to zero pressure, though a cube keeps a shear stress of about 1 GPa, and aged them: it put a vacancy (neutral, and +2) or a proton at each O, or a hydride beside each metal atom, relaxed, undid that and relaxed again, and kept any form that was over 0.04 eV lower with no O–O or metal–metal bond. A wider search can still find lower ones. A sputtered or ALD film isn't made so, and its structure may differ.", "known_errors": "Such a form is almost never the stable one, and many sites have none. Of about 2,100, 99% lay over the mean of the two neighbouring charges in HSE06, and a neutral H atom by 1.7 to 3.2 eV. In eight small radicals in r²SCAN, each element's largest principal values were on average within 3% of those of PySCF with all electrons. In another, whose spin lies in a p orbital of O, r²SCAN's isotropic part there was 50% too large, and HSE06's 4%. At a Zn with spin in its d shell, the core's term that is left out can exceed the isotropic coupling. In six defects' cells in r²SCAN, four k-points moved the largest isotropic coupling by at most 3%, though in three the gap closed, so a larger cell, which wasn't tried, might not hold the electron so. LAK's and HSE06's values are at r²SCAN's structure, and would differ at their own. No second code has repeated a film.", "lab_check": "Against the largest principal values at ten nuclei, of interstitial Zn in ZnSe, H in CaF₂, muonium in MgO and the radicals ZnH, GaO and InO, HSE06's median miss was 5%, with eight within 30%, which passes our bars of 15% and three quarters. r²SCAN's was 5%, and LAK's 6%. But the only Ga and In among them, in GaO and InO, were 46 and 68% too small in HSE06, 30 and 44% in r²SCAN, and 10 and 12% in LAK. We found no measured coupling of a vacancy, or in a film.", "series": "Hyperfine couplings: oxygen vacancies in amorphous In–Ga–Zn oxide (In:Ga:Zn = 5:1:3)", "cell": {"name": "cell 5, site 83", "atoms_with_no_defect": "In40 Ga8 Zn24 O96", "side_Å": 12.97, "film's_density_g/cm³": 6.31}, "charge": "+1", "metals_about_the_vacant_site_in_the_perfect_film": "InGaZn", "atoms_within_4_Å_of_the_defect_or_described_below,_by_their_numbers_in_this_cell,_xyz_in_Å": "the vacant site: 0.00 0.00 0.00; Ga 47: -1.35 -0.85 -0.40; Zn 48: -0.31 1.55 0.70; In 10: 2.20 -0.14 -0.54; O 126: 1.54 1.77 0.24; O 158: -1.19 -2.13 0.89; O 95: 1.73 -2.21 -0.52; O 136: -1.15 -1.66 -2.07; O 98: 1.53 0.44 -2.43; O 160: -2.89 0.11 -0.40; O 91: 2.84 -0.46 1.47; O 150: -1.57 2.86 -0.03; O 99: -0.92 1.92 2.53; O 121: -1.12 1.25 -2.94; Zn 69: 0.06 -0.51 -3.35; In 20: 0.64 -3.26 1.06; Zn 63: 0.45 -2.89 -1.90; Zn 68: 2.53 1.60 2.01; In 30: 0.72 2.29 -2.77; In 17: -2.73 1.94 -1.60; O 149: 1.05 -2.34 2.91; Zn 61: 2.10 -0.82 3.24; In 39: -4.61 -0.69 0.46", "about_this_form": ["In r²SCAN this form's highest filled level lies over the conduction edge or within 0.6 eV of it, so in a larger cell the band may take its electrons."], "electrons": "one more than O²⁻, OH⁻, H⁻ and H₂ need", "spin's_spread": {"r²SCAN": 0.052, "LAK": 0.052, "HSE06": 0.044}, "atom_with_the_most_spin_in_its_sphere": {"r²SCAN": "Ga 47", "LAK": "Ga 47", "HSE06": "Ga 47"}, "nuclei,_which_are_any_H_and_the_atoms_with_the_most_spin_or_contact_density": [{"nucleus": "⁶⁹Ga of atom 47", "neighbours": "O at 1.82, 1.83 and 1.86 Å; nearest metal Zn at 2.84 Å", "from_the_defect_Å": 1.65, "in_the_perfect_film": "O at 1.79, 1.83, 1.83 and 1.87 Å; nearest metal Zn at 3.07 Å", "moved_from_there_Å": 0.18, "spin_in_s,_p_and_d": {"r²SCAN": "0.061 0.089 0.013", "LAK": "0.062 0.089 0.012", "HSE06": "0.065 0.094 0.015"}, "isotropic_coupling_MHz": {"r²SCAN": 1157, "LAK": 1181, "HSE06": 1205}, "principal_values_MHz": {"r²SCAN": [1095, 1097, 1278], "LAK": [1115, 1116, 1313], "HSE06": [1140, 1142, 1334]}}, {"nucleus": "⁶⁷Zn of atom 48", "neighbours": "O at 1.91, 1.96 and 1.96 Å; nearest metal Ga at 2.84 Å", "from_the_defect_Å": 1.73, "in_the_perfect_film": "O at 1.88, 1.97, 1.98 and 1.99 Å; nearest metal Zn at 3.03 Å", "moved_from_there_Å": 0.2, "spin_in_s,_p_and_d": {"r²SCAN": "0.027 0.040 0.016", "LAK": "0.027 0.042 0.015", "HSE06": "0.030 0.042 0.014"}, "isotropic_coupling_MHz": {"r²SCAN": 118, "LAK": 113, "HSE06": 126}, "principal_values_MHz": {"r²SCAN": [107, 111, 135], "LAK": [101, 106, 132], "HSE06": [116, 120, 144]}}, {"nucleus": "¹⁷O of atom 160", "neighbours_(and_how_many_O_each_metal_has)": "Ga at 1.82 Å (3 O), In at 2.08 Å (5 O), In at 2.19 Å (6 O)", "from_the_defect_Å": 2.92, "in_the_perfect_film": "Ga at 1.83 Å (4 O), In at 2.07 Å (5 O), In at 2.18 Å (6 O)", "moved_from_there_Å": 0.09, "spin_in_s,_p_and_d": {"r²SCAN": "0.006 0.059 0.000", "LAK": "0.006 0.061 0.000", "HSE06": "0.007 0.057 0.000"}, "isotropic_coupling_MHz": {"r²SCAN": -54.2, "LAK": -56.1, "HSE06": -55.8}, "principal_values_MHz": {"r²SCAN": [-42.1, -42.5, -77.9], "LAK": [-44.4, -44.8, -79.2], "HSE06": [-43.5, -44.2, -79.7]}}, {"nucleus": "¹⁷O of atom 158", "neighbours_(and_how_many_O_each_metal_has)": "Ga at 1.83 Å (3 O), Zn at 1.95 Å (4 O), In at 2.16 Å (6 O)", "from_the_defect_Å": 2.6, "in_the_perfect_film": "Ga at 1.83 Å (4 O), Zn at 1.90 Å (4 O), In at 2.13 Å (6 O)", "moved_from_there_Å": 0.24, "spin_in_s,_p_and_d": {"r²SCAN": "0.005 0.052 0.000", "LAK": "0.006 0.058 0.000", "HSE06": "0.006 0.050 0.000"}, "isotropic_coupling_MHz": {"r²SCAN": -46.4, "LAK": -48.9, "HSE06": -46.4}, "principal_values_MHz": {"r²SCAN": [-35.7, -35.9, -67.5], "LAK": [-38.0, -38.3, -70.4], "HSE06": [-35.7, -36.2, -67.2]}}, {"nucleus": "¹¹⁵In of atom 39", "neighbours": "O at 2.05, 2.08, 2.11, 2.17 and 2.26 Å; nearest metal Zn at 3.23 Å", "from_the_defect_Å": 4.68, "in_the_perfect_film": "O at 2.05, 2.07, 2.11, 2.19 and 2.26 Å; nearest metal Zn at 3.26 Å", "moved_from_there_Å": 0.03, "spin_in_s,_p_and_d": {"r²SCAN": "0.004 0.004 0.001", "LAK": "0.003 0.004 0.001", "HSE06": "0.004 0.004 0.001"}, "isotropic_coupling_MHz": {"r²SCAN": 106, "LAK": 90, "HSE06": 103}, "principal_values_MHz": {"r²SCAN": [101, 102, 116], "LAK": [85, 85, 99], "HSE06": [97, 98, 112]}}, {"nucleus": "¹¹⁵In of atom 10", "neighbours": "O at 2.08, 2.12, 2.14, 2.16 and 2.20 Å; nearest metal Zn at 3.10 Å", "from_the_defect_Å": 2.26, "in_the_perfect_film": "O at 2.10, 2.13, 2.13, 2.18, 2.27 and 2.31 Å; nearest metal Zn at 3.13 Å", "moved_from_there_Å": 0.16, "spin_in_s,_p_and_d": {"r²SCAN": "-0.001 -0.001 0.002", "LAK": "-0.002 -0.002 0.003", "HSE06": "-0.001 0.000 0.002"}, "isotropic_coupling_MHz": {"r²SCAN": -36.2, "LAK": -55.8, "HSE06": -26.5}, "principal_values_MHz": {"r²SCAN": [-30.3, -38.4, -39.9], "LAK": [-49.7, -57.9, -59.9], "HSE06": [-18.8, -29.5, -31.2]}}], "ESR_pattern's_standard_deviation_mT": {"whole": {"r²SCAN": 48.2, "LAK": 48.9, "HSE06": 49.8}, "without_the_nucleus_that_adds_most": {"r²SCAN": 13.4, "LAK": 12.1, "HSE06": 12.2}}, "run_times": ["r²SCAN single point with spin, and hyperfine couplings, in VASP (167 atoms): 2,167 s on 16 vCPUs (AMD EPYC).", "LAK single point with spin, and hyperfine couplings, in VASP (167 atoms): 2,367 s on 16 vCPUs (Intel Xeon).", "HSE06 single point with spin, and hyperfine couplings, in VASP (167 atoms): 3,271 s on 32 vCPUs (Intel Xeon)."]}